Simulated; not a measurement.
{"formula": "Al5C3N", "space_group": "P6_3/mmc", "property": "point defect", "of": {"defect": "N on C's site", "site": ["C", "4f", "1/3", "2/3", 0.14]}, "method": {"name": "HSE06 supercell at one k-point, with the atoms held where r²SCAN left them after a search in PBEsol, and corrected for its size", "program": "VASP 6.6.1, with our DFT code for the band gap and the permittivities, and pydefect 0.10.1 for the correction", "known_error": "This sort of defect wasn't checked systematically, but donors' levels deeper than 0.1 eV were 0.3 eV from measured ones on average, and anion vacancies' 0.5 eV."}, "notes": ["Charges from +1 to −1 were calculated, in a supercell of 126 atoms whose images lie 8.8 Å apart. There, at one mean-value k-point, away from Γ, VASP relaxed nine defect structures with PBEsol, and then, with r²SCAN, the best at each charge that the defect held. A relaxation stops, often at its first step in the second functional, once it is predicted to gain under 4 meV more in the first or 8 meV in the second, and that gain is counted. One that runs out of steps may have up to 50 meV left. The size correction (after Kumagai and Oba) uses a static permittivity of 14 to 25 by axis. Of two sites it is on the one that is lowest at a charge of +1, by 1.96 eV in PBEsol. Its other charges were started only there, and on another site its levels may differ.", "The remaining notes are on the crystal's structure and ground state.", "A measured crystal that otherwise matches it is reported with a distortion to a lower symmetry, which the calculated one lacks.", "The gap in r²SCAN is typically 20 to 30% too narrow, by our tests."], "caution": "Some of these results are doubtful; see the notes after them.", "values": {"stable_charges": null, "transition_levels": null}, "structure": {"cell": {"a": 3.328, "c": 20.806}, "sites": [["Al", "2c", "1/3", "2/3", 0.25], ["Al", "4e", 0, 0, 0.1541], ["Al", "4f", "1/3", "2/3", 0.0479], ["C", "2a", 0, 0, 0], ["C", "4f", "1/3", "2/3", 0.14], ["N", "2b", 0, 0, 0.25]], "relaxed_in": "r²SCAN", "starting_structure": "a measured one from the Crystallography Open Database"}, "ground_state": {"method": "r²SCAN", "program": "our DFT code", "energy_above_hull_meV_per_atom": 47, "magnetic_order": "none"}, "notes_on_the_results": {"notes": ["VASP then ran HSE06 on two of the defect's structures and on the perfect cell, with the atoms held. Those are the states that were stable in r²SCAN or might become so, and the hybrid hasn't tested any other charge. The valence-band top is the perfect cell's highest level, moved by r²SCAN's step from its k-point to the true top, and the gap of 2.3 eV is HSE06's by our DFT code.", "Its levels in HSE06 aren't settled, since not every run finished soundly.", "Counting from the valence-band top, the study from r²SCAN's energies, in the same gap, has (+1/0) shallow, about 0.017 eV from the conduction-band bottom by a hydrogen-like model.", "These further numbers aren't settled. HSE06 has only a state at a charge of +1, and so no level.", "The remaining notes are on the crystal's structure and ground state.", "The crystal's relaxation began in space group P6_3mc with 18 atoms in the primitive cell, and ended within 0.03 Å of the higher symmetry of space group P6_3/mmc."]}, "run_times": {"this_property": ["Our DFT code, r²SCAN single point (18 atoms, 98 k-points): 6 s on 4 vCPUs (AMD EPYC).", "Our DFT code, HSE06 single point with band energies (18 atoms, 98 k-points, bands at 1 k-point): 44 s on 16 vCPUs (AMD EPYC).", "Our DFT code, r²SCAN single point with band energies (18 atoms, 162 k-points, bands at 4 k-points): 10 s on 4 vCPUs (AMD EPYC).", "Our DFT code, r²SCAN DFPT Γ-point phonons, permittivity and Born charges with their ground state (18 atoms, 128 k-points, further k-points of its own for the field's response): 25 s on 16 vCPUs (AMD EPYC).", "pydefect, finite-size charge corrections, 9 runs: 2 to 3 s each on 4 vCPUs, summing to 19 s.", "Its runs, timed or not, include those on the perfect crystal, and the semilocal search for the defect's structures."]}}